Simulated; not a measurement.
{"film": "amorphous InGaZnO₄", "defect": "an oxygen vacancy", "method": "Plane-wave PAW DFT in VASP 6.6.1, with the potentials In_d, Ga_d_GW, Zn, O and H, at 450 eV, in a periodic amorphous cell of about 72 metal atoms, made self-consistent at the one k-point (¼, ¼, ¼). Each run begins with a rough one in PBEsol, which in a charged cell gives a BRMIX warning, as it starts from neutral atoms. Every run is a single point at a structure that r²SCAN relaxed in our DFT code, in a cell that a learned potential had quenched. A defect's structure is a minimum from a search about one site. It needn't be the lowest there, nor its charge the stable one. The cell has one defect for about 100 O, and a uniform background cancels any charge. Its O are matched to the perfect film's by the least movement, which also names any vacant site, and a distance from the defect is from the nearest of that site and its H. The O K edge is the absorption of X-rays by one O's 1s electron, in the dipole approximation, as the mean of three polarisations. The cell is made self-consistent, without spin, with a whole 1s electron or half of one taken from that O and from the cell, in the meta-GGA r²SCAN or LAK. With that density held, the empty levels are found at four special k-points. A line's energy is its level, plus the cost in total energy of the whole hole in the same functional, plus one constant for each method, which puts crystalline ZnO's highest peak at 537.6 eV, the median of seven published spectra, which span 1.1 eV. Lines are Gaussians, 1 eV wide at half height, and there are no vibrations or excitations of a second electron. Everything is for 528 to 548 eV. The edge is where the cross-section first reaches 0.25 Mb, the mean energy is weighted by it, and a peak is a maximum that stands out by 3% of the highest. An initial-state shift is the depth of r²SCAN's 1s level with no hole, less the mean in the perfect cell. For that, the levels of the half of the atoms that lie furthest from the defect are aligned with the perfect cell's. The O is the hydroxyl's, or at a vacancy the one within 4 Å whose level the vacancy changes most, up or down. It's compared with the O at the same site of the perfect film. A film's spectrum would be the mean over all its O. The initial-state shifts aren't corrected for the charged defect's periodic images or background. In, Ga and Zn count as bonded to O within 2.65, 2.35 and 2.5 Å, and to H within 2.45, 2.2 and 2.25, and H to O within 1.3.", "film's_making": "The film is modelled by 8 cubic, periodic and stoichiometric cells of 168 atoms, with no surface and no hydrogen of their own. A learned potential cooled each from a melt, at 10 K/ps from 1,900 to 700 K, at no pressure. r²SCAN relaxed the cells to zero pressure, though a cube keeps a shear stress of about 1 GPa, and aged them: it put a vacancy (neutral, and +2) or a proton at each O, or a hydride beside each metal atom, relaxed, undid that and relaxed again, and kept any form that was over 0.04 eV lower with no O–O or metal–metal bond. A wider search can still find lower ones. A sputtered or ALD film isn't made so, and its structure may differ.", "known_errors": "At three sites in r²SCAN with a whole hole, a 3×3×3 mesh in place of the four k-points changed the cross-section by 1% on average, and moved the edge and peaks by at most 0.1 eV, though a faint peak can come or go. No larger cell was tried, and no second code has repeated a spectrum.", "lab_check": "Six measured peaks of crystalline β-Ga₂O₃, In₂O₃ and Mg(OH)₂ were compared with our nearest ones. On the scale that we had fixed beforehand, from the highest peaks of ZnO and MgO, r²SCAN's with a whole hole were 1.0 eV off on average, or 30% of the peaks' spacing, which misses our bar of 15%. That matched different peaks of MgO, so after seeing the spectra we set the scale here on ZnO alone. On it the miss is 0.5 eV (15%) with a whole hole in either functional, which is no fresh test. Half a hole does as well on the oxides, but gives no separate first peak in the hydroxide. The heights weren't checked, and we found no measured spectrum of a film like these or of a defect.", "series": "O K edges: oxygen vacancies in amorphous InGaZnO₄", "cell": {"name": "cell 5, site 89", "atoms_with_no_defect": "In24 Ga24 Zn24 O96", "side_Å": 12.84, "film's_density_g/cm³": 5.84}, "charge": "+2", "metals_about_the_vacant_site_in_the_perfect_film": "InZn3", "atoms_within_4_Å_of_the_defect_or_described_below,_by_their_numbers_in_this_cell,_xyz_in_Å": "the vacant site: 0.00 0.00 0.00; Zn 54: -0.78 1.78 0.26; In 19: -1.40 -1.72 -0.02; O 93: -2.29 0.32 -0.13; O 88: -0.23 -1.40 -1.87; Zn 56: 1.23 -0.09 -2.08; O 98: 1.00 2.12 0.84; O 163: 2.62 -0.38 -0.36; Zn 61: 2.31 0.62 1.34; O 114: -2.14 -1.45 1.94; O 81: 1.50 -0.29 2.87; O 82: 0.02 -3.26 -0.12; Zn 57: -0.44 -1.27 3.03; O 137: -1.54 2.86 -1.20; Ga 37: 1.03 -2.85 -1.70; O 85: 2.32 1.58 -2.23; O 87: -2.15 2.46 1.58; O 121: -2.96 -2.05 -1.38; Ga 25: -3.48 -0.09 -1.67; In 4: 2.50 2.97 -0.50; In 20: -3.38 0.34 1.97; O 102: 0.29 0.67 -3.87", "about_this_form": ["The film doesn't go back once this defect is undone, so its changes include a lasting rearrangement."], "O": "atom 85", "is": "the most changed O within 4 Å", "neighbours_(and_how_many_O_each_metal_has)": "Ga at 1.93 Å (4 O), Zn at 2.01 Å (5 O), Zn at 2.06 Å (4 O), In at 2.23 Å (6 O)", "from_the_defect_Å": 3.59, "in_the_perfect_film": "Ga at 1.90 Å (4 O), Zn at 2.04 Å (5 O), Zn at 2.12 Å (5 O), In at 2.17 Å (6 O)", "moved_from_there_Å": 0.16, "initial-state_shift_in_r²SCAN_eV": 0.54, "of_which_the_change_from_the_perfect_film_eV": 0.51, "absorption_in_the_perfect_film": {"cross-section_in_Mb_at_every_0.5_eV_from_528_eV": {"r²SCAN, whole hole": "0.00 0.00 0.00 0.00 0.00 0.00 0.02 0.07 0.18 0.34 0.55 0.88 1.17 1.26 1.14 0.85 0.67 0.68 0.73 0.79 0.72 0.55 0.52 0.60 0.63 0.65 0.66 0.58 0.51 0.47 0.41 0.36 0.34 0.34 0.31 0.30 0.33 0.31 0.27 0.27 0.30", "r²SCAN, half a hole": "0.00 0.00 0.00 0.00 0.01 0.02 0.06 0.13 0.22 0.32 0.49 0.72 1.02 1.29 1.22 0.98 0.85 0.83 0.93 1.00 0.80 0.64 0.67 0.74 0.78 0.85 0.83 0.76 0.70 0.60 0.51 0.46 0.47 0.41 0.36 0.38 0.36 0.32 0.30 0.33 0.36", "LAK, whole hole": "0.00 0.00 0.00 0.00 0.00 0.00 0.02 0.08 0.19 0.35 0.57 0.90 1.16 1.24 1.09 0.81 0.65 0.66 0.71 0.74 0.67 0.52 0.50 0.57 0.59 0.61 0.63 0.57 0.50 0.47 0.42 0.35 0.32 0.33 0.31 0.30 0.32 0.30 0.27 0.27 0.30"}, "peaks_in_eV_(and_Mb)": {"r²SCAN, whole hole": "534.5 (1.26), 537.6 (0.79), 540.8 (0.66)", "r²SCAN, half a hole": "534.6 (1.31), 537.4 (1.01), 540.6 (0.86)", "LAK, whole hole": "534.4 (1.24), 537.5 (0.74), 540.9 (0.63)"}, "edge_eV": {"r²SCAN, whole hole": 532.24, "r²SCAN, half a hole": 532.17, "LAK, whole hole": 532.21}, "mean_energy_eV": {"r²SCAN, whole hole": 538.48, "r²SCAN, half a hole": 538.76, "LAK, whole hole": 538.45}}, "absorption_with_the_defect": {"cross-section_in_Mb_at_every_0.5_eV_from_528_eV": {"r²SCAN, whole hole": "0.00 0.00 0.00 0.00 0.00 0.00 0.02 0.06 0.17 0.36 0.66 1.06 1.34 1.28 1.02 0.79 0.70 0.65 0.67 0.71 0.72 0.63 0.55 0.55 0.56 0.59 0.57 0.47 0.37 0.35 0.39 0.42 0.41 0.36 0.34 0.34 0.35 0.34 0.33 0.32 0.33", "r²SCAN, half a hole": "0.00 0.00 0.00 0.00 0.00 0.02 0.05 0.12 0.22 0.36 0.57 0.88 1.19 1.32 1.18 1.03 0.89 0.82 0.84 0.89 0.85 0.74 0.69 0.72 0.77 0.78 0.70 0.56 0.46 0.46 0.50 0.53 0.49 0.44 0.42 0.42 0.41 0.38 0.37 0.36 0.38", "LAK, whole hole": "0.00 0.00 0.00 0.00 0.00 0.00 0.02 0.07 0.19 0.40 0.72 1.11 1.31 1.21 0.94 0.74 0.67 0.64 0.66 0.69 0.69 0.59 0.51 0.51 0.53 0.56 0.55 0.46 0.37 0.35 0.38 0.40 0.39 0.36 0.33 0.33 0.34 0.34 0.32 0.32 0.33"}, "peaks_in_eV_(and_Mb)": {"r²SCAN, whole hole": "534.1 (1.36), 537.8 (0.73), 540.6 (0.60), 543.6 (0.42)", "r²SCAN, half a hole": "534.4 (1.32), 537.6 (0.89), 540.3 (0.78), 543.4 (0.53)", "LAK, whole hole": "534.0 (1.31), 537.7 (0.70), 540.6 (0.56), 543.6 (0.40)"}, "edge_eV": {"r²SCAN, whole hole": 532.25, "r²SCAN, half a hole": 532.14, "LAK, whole hole": 532.17}, "mean_energy_eV": {"r²SCAN, whole hole": 538.45, "r²SCAN, half a hole": 538.69, "LAK, whole hole": 538.4}}, "change_from_the_perfect_film_eV": {"edge": {"r²SCAN, whole hole": 0.01, "r²SCAN, half a hole": -0.03, "LAK, whole hole": -0.04}, "mean energy": {"r²SCAN, whole hole": -0.03, "r²SCAN, half a hole": -0.07, "LAK, whole hole": -0.05}}, "run_times": ["r²SCAN ground state, with core levels and field gradients, in VASP, 2 runs (167 to 168 atoms): 502 to 770 s each on 16 vCPUs (AMD EPYC).", "r²SCAN single point with a core hole, and its absorption at that density, in VASP, 2 runs (167 to 168 atoms): 2,128 to 2,403 s each on 16 vCPUs (AMD EPYC, Intel Xeon).", "r²SCAN single point with half a core hole, and its absorption at that density, in VASP, 2 runs (167 to 168 atoms): 2,129 to 2,497 s each on 16 vCPUs (AMD EPYC).", "LAK single point with a core hole, and its absorption at that density, in VASP, 2 runs (167 to 168 atoms): 1,902 to 2,221 s each on 16 vCPUs (AMD EPYC, Intel Xeon).", "LAK ground state, with core levels and field gradients, in VASP, 2 runs (167 to 168 atoms): 606 to 683 s each on 16 vCPUs (AMD EPYC, Intel Xeon)."]}